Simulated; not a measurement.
{"film": "Rh", "face": "Rh(100)", "precursor": "Rh(acac)(CO)2", "co_reactants": ["HCOOH"], "abbreviations": {"Hacac": "acetylacetone (enol), C5H8O2", "acac": "acetylacetonate, C5H7O2"}, "about": "A calculated cycle of thermal atomic layer deposition (ALD), in growth on one face of the film itself, so it says nothing of nucleation on another material. Its values are calculated, and use a measurement only where they say so. The precursor and the process may never have been tried, and volatility wasn't calculated. * marks an adsorbed species, (g) a gas and (s) a solid. Formulas show which atoms are joined, and no multiple bonds.", "caveat": "In rev-vdW-DF2's tests of this slab with Cl, CO and an adatom, a finer k-mesh than the energies' moved an energy of adsorption by up to 0.01 eV (0.6%), a wider cell (where the site was the same) by 0.007 eV (0.4%), and more held layers by 0.02 eV (1.1%), where the percentages are of those energies' mean size.", "series": ["Thermal ALD on Rh(100) with HCOOH, in which the metal's precursor changes", "Thermal ALD on Rh(100) from Rh(acac)(CO)2, in which the co-reactant changes", "Thermal ALD from Rh(acac)(CO)2 and HCOOH, in which the film or its face changes"], "conditions": "Rh(acac)(CO)2 at 10 Pa for 2 s, then HCOOH at 100 Pa for 10 s, each followed by 5 s in vacuum.", "method": {"slab": "The slab was cut from the crystal at rev-vdW-DF2's lattice (a = 3.811 Å), and is 7.6 Å thick, with its lowest 60% of atoms held. In rev-vdW-DF2 its surface energy is 14% above that of the lowest face that was tried, (111).", "dft": "Plane-wave PAW DFT in our DFT code. Each adsorbed fragment and each step was calculated alone on a slab about 11 to 14 Å wide. Learned potentials proposed poses and paths, and rev-vdW-DF2 gave the structures and the adsorbates' harmonic vibrations. r²SCAN+rVV10, optB88-vdW and RPBE are single points on those. optB88-vdW is close kin to rev-vdW-DF2, so their agreement shows little. RPBE has no dispersion, and can leave a molecule unbound on those structures, which acts as a false barrier to its landing, so its kinetics means little for bulky precursors.", "network": "The steps were listed by rule: the loss of each ligand, the scissions of small fragments, chosen transfers of H and of ligands, and the ways to volatile products. A step outside that list may be faster. A metal complex or silane that any of our cycles doses is taken only in the pose in which it lands, even where a step makes it on the face. Some have a form that is lower by 0.2 to about 2 eV, so such a step can be far too slow. A larger ligand breaks down only by the one or two routes that a rough search with the learned potential PET-MAD found easiest, and takes H in one order. That choice matters: for one Ru precursor, adding other cycles' carbon fragments cut the growth 7 to 600 times, and the precursor's own deposition thousands of times.", "rates": "Harmonic transition-state theory, on the adsorbates' own modes less a saddle's lowest, with those under 50 cm⁻¹ raised to that, and ideal gases with their full entropy. There's no tunnelling, and equivalent paths count once. Diffusion and a molecule's landing in its adsorbed state are assumed to have no barrier. An atom joins or leaves a solid, with no barrier, as a bare adatom. On a flat face a lone one usually lies well above the solid, so the last ligand may leave more easily at a real step or island. A metal atom can also do so with one of the face's O, as at a kink, and in a further run with one halogen. Either can give etching, which may or may not be real. Where DFT's layers of a compound film's own elements, or of Al or Zn, gather into islands, atoms also pass straight between those and the solids, which can speed etching as well as growth, though a step's values are a lone adatom's. Other atoms first have to leave theirs.", "simulation": "Our own mean-field rate equations, with 15 sites a nm² and nothing fitted to measurements, ran from the clean face for up to 100 cycles. Residues can go on building up for thousands, so even a growth that isn't marked as still changing may later fall, or stop. By-products never return, one with a metal, Si or B but no C or H leaves no faster than its vapour pressure in that functional allows (where it isn't also a reactant, and the calculated solids and 100 Pa of O2 can make it up; RPBE's is often many powers of ten above the others', and can give false etching), and the face keeps its structure. In a cycle, residues stay on top and block the face, and a solid that their chemical potentials favour is only noted. The precursor was also run by itself, on the steps that all its cycles on this face share, and once more with its metal's carbides, nitrides, oxides and phosphides free to grow and one atomic layer of the film within reach. Any carbon of its own can also become graphite, with no barrier, in a third such run, and in no other. In those three its own O, and its N except on a nitride, are crowded as its other fragments are. No other solid has a surface of its own, so the model can miss the growth of an oxide that ends a real window. The cycles ended sooner only where they repeated exactly, or were very slow to integrate. Any others are marked as still changing if their deposit varied by over 5% plus 0.005 atoms a nm² in the last 30, unless they swing. A swing's mean can depend on the time steps. Bare foreign adatoms that are under 1e-20 a site name no solid, unless the face also holds islands of them, or bare carbon chains.", "crowding": "A fragment's binding weakens as in DFT's layers of it, or of one with the same two or more atoms other than H, and steeply beyond the densest, which a small cell can make too sharp for a large ligand. Any other, and NH3, is raised by the layer's spreading pressure times its van der Waals footprint, and if it's volatile by at most its binding. Any attraction in DFT's layers is left out, unless single atoms gather into islands. A gas with a calculated vapour pressure counts as volatile above 1e-4 Pa, a sharp switch that can itself start or stop the growth. Only this cycle's own layers lend their curves, so another cycle on this face may crowd the same fragment differently. A molecule that may lie on top of the layer takes almost no room, so one that evaporates slowly can pile up past a layer. A metal complex's saddle is raised as its reactants are, and any other by the mean of its two sides. There are no hydrogen bonds between unlike species, so NH3 and H2O are hindered too much. In 5678 of our rev-vdW-DF2 calculations of a fragment or a saddle in a layer of another, made after this rule was chosen, the mean rise was 0.52 eV, and 0.80 eV by this rule, whose mean error was 0.50 eV (77% of the rises' mean size). 40% of those layers were of O, CO, Cl or F, and 75% on pure metals. A full layer can jam, since a step's products need their whole size in it, which can give a false lack of growth. Growth can be very sensitive to those sizes: making one residue 7% smaller cut one cycle's a hundredfold, and giving fragments that differ only in H their own sizes, in place of one, moved some onsets by over 200 K, in several functionals alike. The model also assumes that H crowds only H, that bare metal atoms crowd only each other, that a co-reactant's own O, N, halogen, Si, B, Al or Zn species crowd only each other (but for O beside a halide or oxide precursor), and that all the rest crowd each other. In DFT's layers those groups do crowd each other. The assumption stands in for a real layer's defects and for reactions on top of it, so the groups' amounts can add up to more than a real face holds. One further run has a single group. Where a layer was calculated in two cells, and its lone fragment binds more strongly in the wider one than in the narrower, that gain is left out, as is any smaller repulsion."}, "checks_against_measurements": ["This model missed our pass mark against published processes (70% of each outcome right, and temperatures within 50 K, better than guessing their median and 75% in order). So did an earlier version, whose cases guided its changes. It ran at its own doses, on flat faces, and is fitted to no case, but wasn't built blind to any. Growth counted, self-limited or not, at any temperature that the paper tried, unless one foreign solid stayed favoured. The figures are rev-vdW-DF2's. Its new cases are too few for a pass. Of 6 processes that grew the metal, it grew it in 3, but all of those are just old cases with one more dose. In 6 that grew an oxide or a nitride, it grew no metal, but nothing else either. For 7 precursors, its temperatures of decomposition were a mean 219 K from the published ones (42% of the absolute temperature; +162 K with its sign), or 120 K (23%; +40 K) if their carbon can become graphite, against 85 K for guessing their median. Many of the published ones are only upper bounds, and one is disputed. On the old cases, which are no test of the changes, it grew the metal in 19 of the 24 that did (RPBE in 4, and rev-vdW-DF2 in 2 if every adsorbate crowds every other), and wrongly in 3 of the 11 that didn't. It was off by 78 K (16%; +58 K) in 18 lowest reported temperatures of growth, against 47 K for guessing, and by 267 K (50%; +255 K) in 8 of decomposition, or 126 K (24%; +37 K) with graphite, against 86 K. Temperatures outside 50 to 650 °C count as those ends, and without graphite 9 of the 15 precursors didn't decompose below 650 °C. Most of the processes that grew the metal burn the ligands of Ru, Rh or Ir, and none confirms the model's growth from a chloride, or of a silicide or an aluminide.", "The model also missed our pass mark on published processes for Co, Cu, Ni, Pt, W and four nitrides, with no silicide or aluminide among them. They were listed beforehand, but the model was then changed after runs on closely related cycles, and a few weren't calculated. In rev-vdW-DF2 it grew the metal in 13 of 15 that did (7 if every adsorbate crowds every other, and 4 in RPBE), though two of those were only a Cu precursor's own decomposition. The count stayed at 13 until more of nitrogen's steps were added, which made it 14, but that came after these results had been seen, so the gain is no test. It grew the metal in just 2 of 12 more that had been set aside as poorer tests. It grew a conducting nitride in 2 of 10 that did, and only from 450 °C. Of 28 that gave an oxide, another nitride or nothing, it wrongly grew the conductor in 11 (4 with that crowding), and nothing in 14. With O₂ or O₃ as the only co-reactant, all 12 processes of Co, Cu, Ni and W really gave oxides, but it gave the metal in 7. It was off by a mean 122 K (23% of the absolute temperature; +89 K with its sign) in 11 lowest reported temperatures of growth, most of all on the nitrides, against 79 K for guessing their median. In 11 temperatures of decomposition, many only bounds and none on Cu or Ni, it was off by 264 K (51%; +264 K), or 135 K (26%; +84 K) with graphite, against 66 K. Those figures count as 650 °C the 2 that didn't grow below that, and the 7 that didn't decompose (1 with graphite).", "Against the tabulated enthalpies of 26 whole reactions of 12 precursors (halides, carbonyls and RuO₄), for each molecule of precursor, the mean absolute error was 1.57 eV (47% of the mean size) in rev-vdW-DF2, 1.59 (47%) in r²SCAN+rVV10, 1.94 (57%) in optB88-vdW and 1.76 (52%) in RPBE. Every one was too far uphill in every method, so the methods' spread doesn't show this error. VASP repeated three of them in all but RPBE, and was a further 0.05 to 0.36 eV uphill (2% to 13% of the error). In rev-vdW-DF2, 93 differences between them of over 0.3 eV (5.1 on average) were 15% off, and 95% had the right sign. So rev-vdW-DF2 missed our pass mark (0.5 eV and 15%). For 3 that burn two precursors' ligands, the mean absolute error was 5.53 eV (8.9% of the mean size) in rev-vdW-DF2, 4.46 (7.1%) in r²SCAN+rVV10, 5.67 (9.1%) in optB88-vdW and 4.88 (7.8%) in RPBE. So rev-vdW-DF2 missed our pass mark (the same).", "Against 15 barriers of small molecules on Ru, Rh, Ir and NiAl, derived from measurements (three are those of functionals that match molecular beams, one of them RPBE), the mean absolute error was 0.41 eV (46% of the mean size) in rev-vdW-DF2, 0.50 (55%) in r²SCAN+rVV10, 0.35 (39%) in optB88-vdW and 0.16 (18%) in RPBE. On average rev-vdW-DF2 put the 7 from the gas 0.56 eV (77%) too low, the 5 splittings on the surface 0.29 eV (31%) too low and the 3 recombinations 0.28 eV (22%) too high. In rev-vdW-DF2, 29 differences between them of over 0.2 eV (0.87 on average) were 58% off, and 86% had the right sign. So rev-vdW-DF2 missed our pass mark (0.2 eV and 25%, with differences under 50% off and 85% right in sign). RPBE met it. Trends between faces are barely tested. No measured case had a halogen, a precursor or a large ligand, or was on Mo or a silicide.", "Against 9 binding energies of H, O and small molecules on Ru, Rh and Ir, derived from measurements, the mean absolute error was 0.33 eV (29% of the mean size) in rev-vdW-DF2, 0.49 (43%) in r²SCAN+rVV10, 0.33 (29%) in optB88-vdW and 0.29 (25%) in RPBE. In rev-vdW-DF2, all of them were too strong. RPBE's error is mostly that of NH₃ and two alkanes, which it binds too weakly or not at all. In rev-vdW-DF2, 7 differences between them of over 0.2 eV (0.61 on average) were 25% off, and 100% had the right sign. So rev-vdW-DF2 missed our pass mark (0.2 eV and 25%, with differences under 50% off and 85% right in sign). Trends between faces are barely tested. No measured case had a halogen, a precursor or a large ligand, or was on Mo or a compound."], "this_network": {"fragments": 56, "steps": {"with a saddle": 88, "with no saddle on their lowest proposed path": 1}, "layers": 12}, "how_steps_are_given": "Each functional's list is the reaction energy and the barrier (electronic, in eV), and log10 of the rate constant per second at 200, 300 and 400 °C. All are for the bare face, and count from reactants that lie apart, so crowding changes them. A rate is the constant times each reactant's coverage, and a landing's is for one site at its dose's pressure. The bonds and the prefactor are rev-vdW-DF2's, and the prefactor goes with the electronic barrier at 300 °C. The lists of fastest steps rank only scissions, chosen transfers and desorption, and not additions or most other reverse steps, which may be faster.", "cycle": {"simulation": "rev-vdW-DF2's at 400 °C", "outcome": "self-limited growth", "its last cycle's balance for each Rh atom, to two figures, without traces but with side reactions, which an endless supply of gas can make huge": "Rh(acac)(CO)2(g) + 110000 HCOOH(g) → Rh(s) + 110000 CO2(g) + 2100 CO(g) + 110000 H2(g) + 2100 H2O(g)", "route": "One closed route along that cycle's net flows, for one unit of Rh. Others run beside it, so its net reaction needn't be the balance.", "net": {"reaction": "Rh(acac)(CO)2(g) + 3 HCOOH(g) → Rh(s) + 10 CO(g) + 13/2 H2(g)", "electronic energy, and free energy at 200, 300 and 400 °C with each gas at 1 bar, in eV": {"rev-vdW-DF2": [11.88, 1.72, -0.01, -1.74], "r²SCAN+rVV10": [12.97, 2.81, 1.08, -0.66], "optB88-vdW": [11.25, 1.09, -0.64, -2.38], "RPBE": [10.37, 0.21, -1.52, -3.25]}, "agreement": "The functionals disagree on the sign at 300 °C, where they differ by up to 2.60 eV, or 320% of its mean size.", "by_other_methods": {"about": "Enthalpy at 298 K, partly from measurement. The gases and the solid's free atoms are in each method, in Gaussians, with rev-vdW-DF2's vibrations. The atoms condense by their elements' measured enthalpies of sublimation (CRC Handbook, 2000), and a compound forms from its elements in rev-vdW-DF2. It has no spin–orbit coupling, whose lowering of a heavy atom would put deposition further downhill. No rate or simulation uses it. Against the tabulated enthalpies of 12 reductions of gaseous halides and oxides by H₂, the mean absolute error was 0.46 eV (20% of the mean size) in ωB97M-V, 0.55 (23%) in ωB97M(2) and 0.35 (15%) in CCSD(T). So ωB97M-V missed our pass mark (0.5 eV and 15%). On the 26 reactions by which the slabs' methods were checked, the mean absolute error was 0.72 eV (21% of the mean size) in ωB97M-V, 0.85 (25%) in ωB97M(2) and 0.32 (9.4%) in CCSD(T). On the 3 that burn ligands, the mean absolute error was 1.68 eV (2.7% of the mean size) in ωB97M-V, 1.68 (2.7%) in ωB97M(2) and 0.32 (2.1%) in CCSD(T) (on the 1 that gave a value). No scored case had Rh or Ir.", "enthalpy_at_25_°C_eV": {"CCSD(T)": 6.76, "ωB97M-V": 7.04, "ωB97M(2)": 7.34}}}, "doses": [{"dose": "Rh(acac)(CO)2", "sum": "Rh(acac)(CO)2(g) → Rh(s) + 4 CO(g) + 7/2 H2(g) + 3 C*", "steps": [{"step": "Rh(acac)(CO)2(g) → Rh(acac)(CO)2*", "rev-vdW-DF2": [-4.09, 0.0, 3.7, 3.7, 3.6], "r²SCAN+rVV10": [-4.88, 0.0, 3.7, 3.7, 3.6], "optB88-vdW": [-4.0, 0.0, 3.7, 3.7, 3.6], "RPBE": [-1.32, 0.0, 3.7, 3.7, 3.6]}, {"step": "Rh(acac)(CO)2* → Rh(CH3C(O)CHC(CH2)O)(CO)2* + H*", "rev-vdW-DF2": [-0.14, 0.5, 9.2, 9.9, 10.5], "r²SCAN+rVV10": [-0.26, 0.51, 9.1, 9.9, 10.4], "optB88-vdW": [-0.08, 0.53, 8.9, 9.7, 10.3], "RPBE": [0.04, 0.44, 9.8, 10.5, 10.9], "bonds_at_the_saddle": "C–H 1.44 Å", "log10_prefactor": 14.3}, {"step": "Rh(CH3C(O)CHC(CH2)O)(CO)2* → Rh(CO)2* + CH3C(O)CHC(CH2)O*", "rev-vdW-DF2": [-0.14, 0.44, 8.7, 9.5, 10.0], "r²SCAN+rVV10": [-0.13, 0.46, 8.5, 9.3, 9.9], "optB88-vdW": [-0.14, 0.41, 8.9, 9.7, 10.2], "RPBE": [-0.19, 0.38, 9.3, 10.0, 10.5], "bonds_at_the_saddle": "Rh–O 2.69 Å", "log10_prefactor": 13.3}, {"step": "CH3C(O)CHC(CH2)O* → CH2C(O)CHC(CH2)O* + H*", "rev-vdW-DF2": [-0.44, 0.26, 11.3, 11.6, 11.8], "r²SCAN+rVV10": [-0.57, 0.2, 12.0, 12.2, 12.3], "optB88-vdW": [-0.39, 0.34, 10.5, 10.9, 11.2], "RPBE": [-0.29, 0.38, 10.1, 10.6, 10.9], "bonds_at_the_saddle": "C–H 1.41 Å", "log10_prefactor": 13.9}, {"step": "CH2C(O)CHC(CH2)O* → CH2C(O)CHC(CH)O* + H*", "rev-vdW-DF2": [0.24, 0.77, 6.3, 7.6, 8.4], "r²SCAN+rVV10": [0.24, 0.81, 6.0, 7.2, 8.1], "optB88-vdW": [0.32, 0.86, 5.4, 6.8, 7.8], "RPBE": [0.25, 0.78, 6.3, 7.5, 8.4], "bonds_at_the_saddle": "C–H 1.61 Å", "log10_prefactor": 14.3}, {"step": "CH2C(O)CHC(CH)O* → CH2C(O)CHC(C)O* + H*", "rev-vdW-DF2": [-0.04, 0.64, 8.2, 9.2, 9.9], "r²SCAN+rVV10": [-0.04, 0.69, 7.6, 8.7, 9.5], "optB88-vdW": [0.03, 0.71, 7.4, 8.6, 9.4], "RPBE": [-0.2, 0.48, 9.8, 10.6, 11.1], "bonds_at_the_saddle": "C–H 1.42 Å", "log10_prefactor": 14.8}, {"step": "CH2C(O)CHC(C)O* → CH2C(O)CHCO* + C*", "rev-vdW-DF2": [-1.03, 0.89, 4.2, 5.8, 6.9], "r²SCAN+rVV10": [-1.3, 0.89, 4.2, 5.8, 6.9], "optB88-vdW": [-0.93, 0.95, 3.6, 5.3, 6.5], "RPBE": [-0.67, 1.0, 3.0, 4.8, 6.1], "bonds_at_the_saddle": "C–C 1.82 Å", "log10_prefactor": 13.6}, {"step": "CH2C(O)CHCO* → CHC(O)CHCO* + H*", "rev-vdW-DF2": [0.38, 0.96, 4.5, 6.1, 7.2], "r²SCAN+rVV10": [0.39, 1.02, 3.9, 5.6, 6.7], "optB88-vdW": [0.45, 1.05, 3.6, 5.3, 6.5], "RPBE": [0.35, 0.94, 4.8, 6.3, 7.3], "bonds_at_the_saddle": "C–H 1.59 Å", "log10_prefactor": 14.5}, {"step": "CHC(O)CHCO* → CC(O)CHCO* + H*", "rev-vdW-DF2": [0.04, 0.68, 7.7, 8.8, 9.6], "r²SCAN+rVV10": [0.02, 0.72, 7.3, 8.5, 9.3], "optB88-vdW": [0.1, 0.74, 7.0, 8.3, 9.1], "RPBE": [-0.12, 0.53, 9.3, 10.1, 10.7], "bonds_at_the_saddle": "C–H 1.46 Å", "log10_prefactor": 14.8}, {"step": "CC(O)CHCO* → OCCHCO* + C*", "rev-vdW-DF2": [-0.56, 0.8, 5.5, 7.0, 8.0], "r²SCAN+rVV10": [-0.67, 0.82, 5.3, 6.8, 7.9], "optB88-vdW": [-0.52, 0.84, 5.2, 6.7, 7.8], "RPBE": [-0.46, 0.9, 4.5, 6.1, 7.3], "bonds_at_the_saddle": "C–C 2.14 Å", "log10_prefactor": 14.0}, {"step": "Rh(CO)2* → Rh(CO)* + CO*", "rev-vdW-DF2": [0.14, 0.18, 10.3, 10.6, 10.8], "r²SCAN+rVV10": [0.11, 0.11, 11.1, 11.3, 11.4], "optB88-vdW": [0.18, 0.22, 9.9, 10.2, 10.5], "RPBE": [0.23, 0.35, 8.6, 9.2, 9.6], "bonds_at_the_saddle": "Rh–O 3.03 Å", "log10_prefactor": 12.2}, {"step": "OCCHCO* → CHCO* + CO*", "rev-vdW-DF2": [-0.97, 0.23, 11.4, 11.8, 12.1], "r²SCAN+rVV10": [-0.96, 0.31, 10.6, 11.2, 11.5], "optB88-vdW": [-0.96, 0.26, 11.1, 11.6, 11.9], "RPBE": [-1.18, 0.07, 13.0, 13.1, 13.1], "bonds_at_the_saddle": "C–C 1.78 Å", "log10_prefactor": 13.9}, {"step": "CHCO* → CO* + CH*", "rev-vdW-DF2": [-1.21, 0.3, 10.0, 10.5, 10.9], "r²SCAN+rVV10": [-1.34, 0.27, 10.3, 10.7, 11.1], "optB88-vdW": [-1.17, 0.36, 9.4, 10.0, 10.4], "RPBE": [-1.23, 0.3, 10.0, 10.5, 10.8], "bonds_at_the_saddle": "C–C 1.59 Å", "log10_prefactor": 13.1}, {"step": "Rh(CO)* → Rh* + CO*", "rev-vdW-DF2": [-0.11, 0.23, 10.5, 11.0, 11.3], "r²SCAN+rVV10": [-0.09, 0.24, 10.4, 10.9, 11.2], "optB88-vdW": [-0.16, 0.17, 11.1, 11.5, 11.7], "RPBE": [-0.18, 0.12, 11.7, 11.9, 12.1], "bonds_at_the_saddle": "Rh–C 2.56 Å", "log10_prefactor": 13.0}, {"step": "CO* → CO(g)", "times": "4", "rev-vdW-DF2": [2.12, 2.12, -6.1, -2.3, 0.3], "r²SCAN+rVV10": [2.33, 2.33, -8.4, -4.2, -1.3], "optB88-vdW": [2.06, 2.06, -5.5, -1.8, 0.7], "RPBE": [1.66, 1.66, -1.3, 1.7, 3.7], "log10_prefactor": 16.3}, {"step": "CH* → C* + H*", "rev-vdW-DF2": [-0.2, 0.64, 7.6, 8.6, 9.3], "r²SCAN+rVV10": [-0.31, 0.61, 8.0, 9.0, 9.6], "optB88-vdW": [-0.14, 0.74, 6.7, 7.8, 8.7], "RPBE": [-0.11, 0.73, 6.7, 7.9, 8.7], "bonds_at_the_saddle": "C–H 1.39 Å", "log10_prefactor": 14.3}, {"step": "2 H* → H2*, with no saddle by assumption", "times": "7/2", "note": "Many starts of H2* fell apart as they relaxed on the learned potential PET-MAD, so the simulation lets it split and rejoin with no saddle, beside any path that has one. DFT didn't test that.", "reaction_energy_eV": {"rev-vdW-DF2": 0.99, "r²SCAN+rVV10": 1.2, "optB88-vdW": 0.89, "RPBE": 0.8}}, {"step": "H2* → H2(g)", "times": "7/2", "rev-vdW-DF2": [0.05, 0.05, 11.3, 11.2, 11.2], "r²SCAN+rVV10": [0.08, 0.08, 11.0, 11.0, 11.0], "optB88-vdW": [0.07, 0.07, 11.1, 11.1, 11.1], "RPBE": [-0.05, 0.0, 12.4, 12.1, 11.9], "log10_prefactor": 11.7}, {"step": "Rh* → Rh(s)", "reaction_energy_eV": {"rev-vdW-DF2": -0.83, "r²SCAN+rVV10": -0.84, "optB88-vdW": -0.76, "RPBE": -0.67}}]}, {"dose": "HCOOH", "sum": "3 HCOOH(g) + 3 C* → 6 CO(g) + 3 H2(g)", "steps": [{"step": "HCOOH(g) → HCOOH*", "times": "3", "rev-vdW-DF2": [-0.79, 0.0, 5.1, 5.0, 5.0], "r²SCAN+rVV10": [-0.98, 0.0, 5.1, 5.0, 5.0], "optB88-vdW": [-0.82, 0.0, 5.1, 5.0, 5.0], "RPBE": [-0.17, 0.0, 3.3, 3.2, 3.1]}, {"step": "HCOOH* → HCO* + OH*", "times": "3", "rev-vdW-DF2": [-0.73, 0.28, 8.7, 9.2, 9.5], "r²SCAN+rVV10": [-0.97, 0.15, 10.2, 10.4, 10.5], "optB88-vdW": [-0.7, 0.3, 8.6, 9.1, 9.4], "RPBE": [-0.29, 0.67, 4.6, 5.8, 6.6], "bonds_at_the_saddle": "C–O 1.61 Å", "log10_prefactor": 11.7}, {"step": "HCO* → CO* + H*", "times": "3", "rev-vdW-DF2": [-0.65, 0.51, 9.2, 10.0, 10.6], "r²SCAN+rVV10": [-0.66, 0.45, 9.8, 10.5, 11.0], "optB88-vdW": [-0.65, 0.56, 8.7, 9.6, 10.2], "RPBE": [-0.87, 0.5, 9.4, 10.1, 10.7], "bonds_at_the_saddle": "C–H 1.43 Å", "log10_prefactor": 14.5}, {"step": "OH* → H* + O*", "times": "3", "rev-vdW-DF2": [0.03, 0.86, 5.6, 6.9, 7.8], "r²SCAN+rVV10": [-0.03, 0.95, 4.7, 6.1, 7.2], "optB88-vdW": [0.06, 0.92, 5.0, 6.4, 7.4], "RPBE": [0.17, 0.95, 4.6, 6.1, 7.1], "bonds_at_the_saddle": "O–H 1.44 Å", "log10_prefactor": 14.5}, {"step": "C* + O* → CO*", "times": "3", "rev-vdW-DF2": [-0.24, 1.76, -6.1, -2.8, -0.5], "r²SCAN+rVV10": [-0.05, 1.95, -8.1, -4.5, -2.0], "optB88-vdW": [-0.37, 1.76, -6.1, -2.8, -0.5], "RPBE": [-0.64, 1.67, -5.1, -2.0, 0.2], "bonds_at_the_saddle": "C–O 1.87 Å", "log10_prefactor": 12.6}, {"step": "CO* → CO(g)", "times": "6", "values": "as above"}, {"step": "2 H* → H2*, with no saddle by assumption", "times": "3", "values": "as above"}, {"step": "H2* → H2(g)", "times": "3", "values": "as above"}]}]}, "competing_reactions": {"fastest_steps_of_each_reactant_and_ligand": {"Rh(acac)(CO)2*": [{"step": "Rh(acac)(CO)2* → Rh(acac)(CO)* + CO*", "rev-vdW-DF2": [-0.08, 0.23, 10.5, 10.9, 11.2], "r²SCAN+rVV10": [-0.06, 0.2, 10.8, 11.1, 11.4], "optB88-vdW": [-0.08, 0.22, 10.6, 11.0, 11.3], "RPBE": [-0.21, 0.2, 10.8, 11.2, 11.4], "bonds_at_the_saddle": "Rh–C 2.75 Å", "log10_prefactor": 12.9}, {"step": "Rh(acac)(CO)2* → Rh(CH3C(O)CHC(CH2)O)(CO)2* + H*", "values": "as above"}, {"step": "Rh(acac)(CO)2* → Rh(CO)2* + acac*", "rev-vdW-DF2": [0.15, 1.06, 2.7, 4.7, 6.0], "r²SCAN+rVV10": [0.22, 1.09, 2.3, 4.4, 5.8], "optB88-vdW": [0.14, 0.96, 3.7, 5.5, 6.8], "RPBE": [-0.12, 0.77, 5.7, 7.2, 8.2], "bonds_at_the_saddle": "Rh–O 2.65 Å", "log10_prefactor": 14.0}, {"step": "Rh(acac)(CO)2* → Rh(acac)(CO)2(g)", "rev-vdW-DF2": [4.09, 4.09, -23.7, -16.1, -10.8], "r²SCAN+rVV10": [4.88, 4.88, -32.2, -23.1, -16.7], "optB88-vdW": [4.0, 4.0, -22.8, -15.3, -10.1], "RPBE": [1.32, 1.32, 5.7, 8.2, 9.9], "log10_prefactor": 19.8}], "HCOOH*": [{"step": "acac* + HCOOH* → Hacac* + HCOO*", "rev-vdW-DF2": [-0.71, 0.0, 13.0, 13.1, 13.1], "r²SCAN+rVV10": [-0.8, 0.0, 13.0, 13.1, 13.1], "optB88-vdW": [-0.71, 0.0, 13.0, 13.1, 13.1], "RPBE": [-0.49, 0.02, 12.5, 12.4, 12.3], "bonds_at_the_saddle": "O–H 1.21 Å, O–H 1.22 Å", "log10_prefactor": 13.1}, {"step": "HCOOH* → HCOO* + H*", "rev-vdW-DF2": [-0.68, 0.4, 10.5, 11.0, 11.3], "r²SCAN+rVV10": [-0.82, 0.41, 10.4, 10.9, 11.2], "optB88-vdW": [-0.69, 0.41, 10.5, 10.9, 11.2], "RPBE": [-0.5, 0.46, 9.8, 10.4, 10.8], "bonds_at_the_saddle": "O–H 1.48 Å", "log10_prefactor": 14.5}, {"step": "HCOOH* → COOH* + H*", "rev-vdW-DF2": [-0.78, 0.22, 10.2, 10.4, 10.6], "r²SCAN+rVV10": [-1.0, 0.07, 11.8, 11.7, 11.7], "optB88-vdW": [-0.67, 0.32, 9.2, 9.6, 9.9], "RPBE": [-0.4, 0.56, 6.6, 7.4, 8.0], "bonds_at_the_saddle": "C–H 1.32 Å", "log10_prefactor": 12.4}, {"step": "HCOOH* → HCOOH(g)", "rev-vdW-DF2": [0.79, 0.79, 8.2, 9.5, 10.4], "r²SCAN+rVV10": [0.98, 0.98, 6.1, 7.8, 9.0], "optB88-vdW": [0.82, 0.82, 7.8, 9.2, 10.1], "RPBE": [0.17, 0.17, 13.0, 13.1, 13.1], "log10_prefactor": 16.4}], "acac*": [{"step": "acac* + HCOOH* → Hacac* + HCOO*", "values": "as above"}, {"step": "acac* → CH3C(O)CHC(CH2)O* + H*", "rev-vdW-DF2": [-0.43, 0.29, 10.1, 10.4, 10.6], "r²SCAN+rVV10": [-0.61, 0.18, 11.2, 11.3, 11.4], "optB88-vdW": [-0.36, 0.39, 9.0, 9.5, 9.8], "RPBE": [-0.03, 0.65, 6.2, 7.2, 7.9], "bonds_at_the_saddle": "C–H 1.43 Å", "log10_prefactor": 12.9}], "CO*": [{"step": "CO* → CO(g)", "values": "as above"}, {"step": "CO* → C* + O*", "rev-vdW-DF2": [0.24, 2.0, -8.6, -5.0, -2.5], "r²SCAN+rVV10": [0.05, 2.01, -8.7, -5.1, -2.5], "optB88-vdW": [0.37, 2.13, -10.0, -6.1, -3.4], "RPBE": [0.64, 2.31, -11.9, -7.7, -4.8], "bonds_at_the_saddle": "C–O 1.87 Å", "log10_prefactor": 12.6}]}, "the_precursor_alone": {"about": "One dose and purge of the precursor on the clean face at 400 °C, in rev-vdW-DF2's simulation.", "gases_given_off_less_taken_up_per_nm2": {"CO(g)": 16, "H2(g)": 14, "Rh(acac)(CO)2(g)": -3.9}, "left_on_each_nm2": {"C*": 12}, "one_of_its_routes": "Rh(acac)(CO)2(g) → Rh(s) + 4 CO(g) + 7/2 H2(g) + 3 C*", "steps": [{"step": "Rh(acac)(CO)2(g) → Rh(acac)(CO)2*", "values": "as above"}, {"step": "Rh(acac)(CO)2* → Rh(CH3C(O)CHC(CH2)O)(CO)2* + H*", "values": "as above"}, {"step": "Rh(CH3C(O)CHC(CH2)O)(CO)2* → Rh(CO)2* + CH3C(O)CHC(CH2)O*", "values": "as above"}, {"step": "CH3C(O)CHC(CH2)O* → CH2C(O)CHC(CH2)O* + H*", "values": "as above"}, {"step": "CH2C(O)CHC(CH2)O* → CH2C(O)CHC(CH)O* + H*", "values": "as above"}, {"step": "CH2C(O)CHC(CH)O* → CH2C(O)CHC(C)O* + H*", "values": "as above"}, {"step": "CH2C(O)CHC(C)O* → CH2C(O)CHCO* + C*", "values": "as above"}, {"step": "CH2C(O)CHCO* → CHC(O)CHCO* + H*", "values": "as above"}, {"step": "CHC(O)CHCO* → CC(O)CHCO* + H*", "values": "as above"}, {"step": "CC(O)CHCO* → OCCHCO* + C*", "values": "as above"}, {"step": "Rh(CO)2* → Rh(CO)* + CO*", "values": "as above"}, {"step": "OCCHCO* → CHCO* + CO*", "values": "as above"}, {"step": "CHCO* → CO* + CH*", "values": "as above"}, {"step": "Rh(CO)* → Rh* + CO*", "values": "as above"}, {"step": "CO* → CO(g)", "times": "4", "values": "as above"}, {"step": "CH* → C* + H*", "values": "as above"}, {"step": "2 H* → H2*, with no saddle by assumption", "times": "7/2", "values": "as above"}, {"step": "H2* → H2(g)", "times": "7/2", "values": "as above"}, {"step": "Rh* → Rh(s)", "values": "as above"}]}, "by_thermodynamics": {"about": "Each reactant's most favourable overall reaction by itself or with the film, whatever its rate, among the calculated solids and this network's gases, by rev-vdW-DF2's free energy at 300 °C.", "Rh(acac)(CO)2": {"reaction": "Rh(acac)(CO)2(g) → Rh(s) + 13/4 C(s) + 2 CO2(g) + 7/4 CH4(g)", "electronic energy, and free energy at 200, 300 and 400 °C with each gas at 1 bar, in eV": {"rev-vdW-DF2": [-2.56, -4.16, -4.47, -4.76], "r²SCAN+rVV10": [-2.56, -4.16, -4.46, -4.75], "optB88-vdW": [-2.48, -4.07, -4.38, -4.67], "RPBE": [-2.2, -3.8, -4.1, -4.4]}, "agreement": "The functionals agree on the sign at 300 °C, where they differ by up to 0.37 eV, or 9% of its mean size."}, "HCOOH": {"reaction": "HCOOH(g) → 3/4 CO2(g) + 1/4 CH4(g) + 1/2 H2O(g)", "electronic energy, and free energy at 200, 300 and 400 °C with each gas at 1 bar, in eV": {"rev-vdW-DF2": [-0.48, -0.78, -0.84, -0.9], "r²SCAN+rVV10": [-0.51, -0.81, -0.87, -0.93], "optB88-vdW": [-0.5, -0.8, -0.86, -0.92], "RPBE": [-0.62, -0.92, -0.98, -1.04]}, "agreement": "The functionals agree on the sign at 300 °C, where they differ by up to 0.14 eV, or 16% of its mean size."}}, "decomposition_in_the_gas": {"method": "Single points in Gaussian bases in our DFT code, on PBE0-D3(BJ) structures, for the single steps that a search with the learned potential OrbMol-v2 found likeliest. Saddles have transition-state theory's rates, and bonds that break without one a ceiling, from rejoining at every collision. The rates are for 10 Pa of the vapour in 100 Pa of N2, and are forward ones alone, so less is lost where the products rejoin. Surfaces, chains and routes of several steps aren't counted, and can be far faster. Against 5 measured rates of silanes' and aluminium alkyls' eliminations at high pressure, the rates were off by a mean factor of 18.1 in ωB97M-V, 19.8 in PBE0-D3(BJ) and 86.0 in r²SCAN-D4. As free-energy barriers, in ωB97M-V, 8 differences between them of over 0.2 eV (0.68 on average) were 29% off, and 100% had the right sign. So ωB97M-V missed our pass mark (tenfold, with differences under 50% off and 85% right in sign). No transition metal's rate was checked, nor the slowing at low pressure. These rates aren't in the simulation.", "Rh(acac)(CO)2": {"no_result": "It isn't given here."}, "HCOOH": {"fastest_at_400_°C": "HCOOH → H2O + CO", "log10 of the calculated channels' forward rate per second at 200, 300 and 400 °C": {"ωB97M-V": [-18.4, -13.1, -9.4], "PBE0-D3(BJ)": [-18.0, -12.8, -9.1], "r²SCAN-D4": [-16.7, -11.7, -8.2], "ωB97M(2)": [-18.3, -13.0, -9.3], "CCSD(T)": [-18.4, -13.1, -9.3]}}}}, "simulated_growth": {"about": "Simulated every 25 °C. Growth is the metal's atoms a nm² in the last cycle, and counts from 0.15. It's unlimited, as in chemical vapour deposition, if it's over 30 or if a dose of the precursor by itself still deposits over a quarter as much after 200 to 1,900 s of it, on the shared steps, which lack any traps or routes that this cycle's add. That deposit may then still be changing, by tenfold or more. What one reactant deposits otherwise is named at about that share, and etching is a net loss of the metal. Such rates assume an endless supply of gas. Self-limited growth needn't be saturated, since the cycle may clear the residues that stop a reactant by itself. A window is where growth is self-limited, the metal's share of the deposit is within 9 at.% of the film's, the precursor doesn't go on depositing with its residues, and no foreign solid is named. One is named only if it's favoured at the end of every dose (in unlimited growth, of the precursor's), among the elements and the incomplete set of compounds, nearly all binary, that were calculated. The face also has to hold over one atom a nm² of each of its foreign elements, even if only in whole ligands, so a solid may be favoured within a window too. Of several, the one that gains most for each of its atoms is named, though another may be more stable. All four functionals put every checked deposition from a halide, a carbonyl or RuO4 too far uphill, by about half of its enthalpy's mean size, so a lack of growth, or etching, may be false even where they agree.", "doubt": "The precursor's carbon has no sink in the model's main runs, so any that stays shuts the face, and limits the growth by assumption. A lack of deposition by the precursor alone, or a window's upper end, is therefore no sign that it's stable. In the other limit, if its carbon can also become graphite with no barrier, which may be too easy, the precursor alone first goes on depositing at 125 °C in rev-vdW-DF2. Only bare C atoms and chains become graphite, so any other fragments can jam the face, and delay that by over 100 K. Near or below the simulated amounts of C*, DFT's layers rebuild the face or react, so their saturation is unsure, and a real face may go on reacting.", "rev-vdW-DF2": {"outcomes": {"50 to 275 °C": "no growth of Rh, with solid C favoured", "300 to 375 °C": "self-limited growth, with solid C favoured", "400 to 650 °C": "self-limited growth"}, "°C": [100, 150, 200, 250, 300, 350, 400], "Rh in a cycle": [0, 0, 0, 0.017, 0.28, 1.7, 3.0], "Rh from the precursor alone, with no sink for its carbon": [0.0092, 0.02, 0, 0, 0, 0, 0], "Rh from the precursor alone, if its residues can form solids, and its carbon graphite, with no barrier": [0.0055, 1.6, 5.9, 91, 1600, 15000, 83000], "C left in broken ligands by its first dose": [10, 13, 11, 12, 12, 12, 12], "at_275_°C_where_the_cycles_give_no_growth": {"left_on_each_nm2": {"C*": 12, "O*": 0.31}, "most_limiting_step": "C* + O* → CO*, in the dose and purge of HCOOH. Its barrier on the bare face is 1.76 eV. Made ten times faster both ways, it raises the growth a few cycles later from 0.081 to 0.38, the most of 27 tried that pile up no residue. Over the last 20 of 200 more cycles the mean growth is 0.38 with that haste, and 0.081 without."}}, "r²SCAN+rVV10": {"outcomes": {"50 to 300 °C": "no growth of Rh, with solid C favoured", "325 to 425 °C": "self-limited growth, with solid C favoured", "450 to 650 °C": "self-limited growth"}, "°C": [100, 150, 200, 250, 300, 350, 400], "Rh in a cycle": [0, 0, 0, 0, 0.11, 1.2, 2.9], "Rh from the precursor alone, with no sink for its carbon": [0, 0, 0, 0, 0, 0, 0], "Rh from the precursor alone, if its residues can form solids, and its carbon graphite, with no barrier": [0, 0.013, 3.5, 12, 160, 1700, 15000], "C left in broken ligands by its first dose": [10, 11, 16, 11, 12, 12, 12], "at_300_°C_where_the_cycles_give_no_growth": {"left_on_each_nm2": {"C*": 12, "O*": 2.3}, "most_limiting_step": "C* + O* → CO*, in the dose and purge of HCOOH. Its barrier on the bare face is 1.95 eV. Made ten times faster both ways, it raises the growth a few cycles later from 0.11 to 0.69, the most of 31 tried that pile up no residue. Over the last 20 of 200 more cycles the mean growth is 0.69 with that haste, and 0.11 without."}}, "optB88-vdW": {"outcomes": {"50 to 275 °C": "no growth of Rh, with solid C favoured", "300 to 375 °C": "self-limited growth, with solid C favoured", "400 to 650 °C": "self-limited growth"}, "°C": [100, 150, 200, 250, 300, 350, 400], "Rh in a cycle": [0, 0, 0, 0.011, 0.23, 1.5, 4.0], "Rh from the precursor alone, with no sink for its carbon": [0.009, 0, 0, 0, 0, 0, 0], "Rh from the precursor alone, if its residues can form solids, and its carbon graphite, with no barrier": [0.0093, 0.096, 4.3, 40, 760, 10000, 82000], "C left in broken ligands by its first dose": [11, 16, 14, 12, 12, 12, 12], "at_275_°C_where_the_cycles_give_no_growth": {"left_on_each_nm2": {"C*": 12, "O*": 0.26, "CHC*": 0.085}, "most_limiting_step": "C* + O* → CO*, in the dose and purge of HCOOH. Its barrier on the bare face is 1.76 eV. Made ten times faster both ways, it raises the growth a few cycles later from 0.064 to 0.3, the most of 29 tried that pile up no residue. Over the last 20 of 200 more cycles the mean growth is 0.3 with that haste, and 0.064 without."}}, "RPBE": {"outcomes": {"50 to 425 °C": "no growth of Rh, with solid C favoured", "450 °C": "no growth of Rh", "475 to 650 °C": "self-limited growth"}, "°C": [100, 150, 200, 250, 300, 350, 400], "Rh in a cycle": [0, 0, 0, 0, 0, 0, 0.024], "Rh from the precursor alone, with no sink for its carbon": [0, 0, 0, 0, 0, 0, 0], "Rh from the precursor alone, if its residues can form solids, and its carbon graphite, with no barrier": [0.13, 1.7, 1.7, 2.6, 1.1, 0.52, 0.28], "C left in broken ligands by its first dose": [5.7, 4.3, 5.2, 5.8, 5.3, 4.8, 4.5], "at_400_°C_where_the_cycles_give_no_growth": {"left_on_each_nm2": {"C*": 6.8}, "most_limiting_step": "HCOOH* → HCOO* + H*, in the dose and purge of HCOOH. Its barrier on the bare face is 0.46 eV. Made ten times faster both ways, it raises the growth a few cycles later from 0.024 to 0.93, the most of 26 tried that pile up no residue. Over the last 20 of 200 more cycles the mean growth is 0.93 with that haste, and 0.024 without."}}, "rev-vdW-DF2, if every adsorbate crowds every other": {"50 to 375 °C": "no growth of Rh, with solid C favoured", "400 to 650 °C": "self-limited growth"}}, "one_simulated_cycle": {"about": "Cycle 3 of rev-vdW-DF2's simulation at 400 °C, on each nm². Only the largest amounts are given.", "doses": [{"dose": "Rh(acac)(CO)2", "gases_given_off_less_taken_up": {"CO(g)": 12, "H2(g)": 11, "Rh(acac)(CO)2(g)": -3.0}, "left_after_its_purge": {"C*": 12}}, {"dose": "HCOOH", "gases_given_off_less_taken_up": {"HCOOH(g)": -330000, "H2(g)": 320000, "CO2(g)": 320000, "CO(g)": 6400, "H2O(g)": 6400}, "left_after_its_purge": {"C*": 2.7}}]}, "simulated_window_up_to_400_°C": {"rev-vdW-DF2": "400 °C", "r²SCAN+rVV10": "none", "optB88-vdW": "400 °C", "RPBE": "none", "agreement": "The functionals disagree on whether there is one.", "rev-vdW-DF2, if every adsorbate crowds every other": "400 °C", "what the precursor's own deposition leaves of each window if its carbon can also become graphite with no barrier": {"rev-vdW-DF2": "none", "optB88-vdW": "none"}, "caveat": "Within rev-vdW-DF2's window, a long dose of the precursor by itself favours solid C. It might go on decomposing on that solid, which the model can't show, so a real window may end far lower.", "solids_within_a_cycle": "At 400 °C rev-vdW-DF2 favours solid C after Rh(acac)(CO)2, by 0.72 eV an atom. The model keeps such atoms on top, for another dose to remove, so a real film may be less pure, or that solid.", "self-limited growth, without the window's other conditions": {"rev-vdW-DF2": "300 to 400 °C", "r²SCAN+rVV10": "325 to 400 °C", "optB88-vdW": "300 to 400 °C", "RPBE": "none"}}}